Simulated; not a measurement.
{"formula": "Rb2AcUTe4", "space_group": "P2/m", "property": "electric field gradients and quadrupole couplings", "method": {"name": "r²SCAN+rVV10", "program": "dft", "known_error": "In our tests on 74 crystals, none a known magnet or with a U, 83 quadrupole couplings lay typically 10% from the measured ones, but small ones can be far off, and in four salts with nearly degenerate d orbitals Fe's Mössbauer splittings were mostly 1.6 to 3 times too large."}, "notes": ["The gradients are for atoms at rest. Vzz is the tensor's principal value of largest size. A coupling is the size of eQVzz/h, for the isotope's tabulated quadrupole moment Q (Stone, IAEA, INDC(NDS)-0833, 2021). A site's number counts its element's sites in the structure's order.", "Spin–orbit coupling is left out, which can move the gradients at and beside U and Te. In our tests it moved some heavy elements' by next to nothing, and Bi's in Bi₂Se₃ by over half.", "We haven't compared a gradient at Ac with measurement, so the known error doesn't cover it.", "The gradients are those of the magnetic state, whose order, uneven filling of the orbitals or slight distortion can give a site a gradient or an asymmetry that the structure's symmetry forbids. Where it makes a site's atoms differ, the largest is given. An NQR line leaves out the hyperfine field of that order, which would split it.", "The remaining notes are on the crystal's structure and ground state.", "A partly filled 5f shell has several states in r²SCAN, and a calculation can end in one that is up to 0.1 eV per atom above the lowest, with another gap and another ranking of the magnetic orders.", "The ground state's moments on uranium are the spins alone, without the orbital moments that spin–orbit coupling brings. The real moments on uranium, and their order, may be quite different, or they may vanish.", "The ground state's two gaps alone don't show whether spin–orbit coupling has inverted the bands.", "With spin–orbit coupling a gap in r²SCAN+rVV10 is usually too narrow, unless the bands are inverted, so it needn't be nearer the real one than the gap without.", "r²SCAN+rVV10 can choose the wrong magnetic order, or give one to a crystal that really has none."], "caution": "The crystal's structure or ground state is in some doubt; see the notes after the results.", "structure": {"cell": {"a": 8.217, "b": 4.742, "c": 8.874, "beta": 107.96}, "sites": [["Rb", "1a", 0, 0, 0], ["Rb", "1e", 0.5, 0.5, 0], ["Ac", "1f", 0, 0.5, 0.5], ["U", "1g", 0.5, 0, 0.5], ["Te", "2m", 0.2483, 0, 0.7149], ["Te", "2n", 0.2733, 0.5, 0.2906]], "relaxed_in": "r²SCAN+rVV10", "starting_structure": "a calculated one from the Alexandria database"}, "values": {"sites": {"Rb1": {"Vzz_1e21_V_per_m2": -2.13, "asymmetry": 0.17, "Vzz_axis": "at 47° to its shortest bond (to Te)", "isotope": "87Rb", "quadrupole_coupling_size_MHz": 6.89, "highest_NQR_line_MHz": 3.46}, "Rb2": {"Vzz_1e21_V_per_m2": -2.51, "asymmetry": 0.17, "Vzz_axis": "at 46° to its shortest bond (to Te)", "isotope": "87Rb", "quadrupole_coupling_size_MHz": 8.09, "highest_NQR_line_MHz": 4.06}, "Ac": {"Vzz_1e21_V_per_m2": 5.6, "asymmetry": 0.45}, "U": {"Vzz_1e21_V_per_m2": null}, "Te1": {"Vzz_1e21_V_per_m2": 2.48, "asymmetry": 0.74}, "Te2": {"Vzz_1e21_V_per_m2": -2.48, "asymmetry": 0.64}}}, "ground_state": {"method": "r²SCAN+rVV10", "program": "dft", "energy_above_hull_meV_per_atom": 7, "magnetic_order": "ferromagnetic", "kind_of_order_is_decided_in_this_method": false}, "notes_on_the_results": {"notes": ["In 10²¹ V/m², Vzz comes out as +2.69 (asymmetry 0.18) at U. That isn't given as a value, since the f shell may be partly filled, and this calculation can't be relied on for which of its orbitals are filled.", "The remaining notes are on the crystal's structure and ground state.", "The magnetic order is undecided, since the lowest states are too close to rank with confidence.", "The gap depends on the order: in r²SCAN+rVV10 and on the same k-points, another state, with opposed spins and no net moment, has a gap that is 0.10 eV wider.", "The magnetic order is in doubt, since the runs that ranked the orders may have filled the orbitals differently.", "In r²SCAN+rVV10, a gap as narrow as this crystal's is often half the real one, or less."]}, "run_times": {"this_property": ["r²SCAN+rVV10 single point with electric field gradients (8 atoms, 128 k-points, spin-polarised): 6.4 min on 16 vCPUs (Intel Xeon)."]}}